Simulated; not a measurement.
{"step": "CH* → C* + H*", "face": "IrSi(011)", "about": "Part of a network of reactions for the thermal atomic layer deposition of IrSi on itself. The slab was cut from the crystal at rev-vdW-DF2's lattice (a = 5.556, b = 3.295, c = 6.265 Å), and is 7.4 Å thick, with its lowest 50% of atoms held and Si outermost. In rev-vdW-DF2 it had the lowest surface energy, by only 1 to 3%, of 38 endings of 9 low-index faces that aren't polar, each in its smallest cell, at chemical potentials midway between those of the film's equilibria with its two neighbouring solids. In rev-vdW-DF2's tests of this slab with Cl, CO and an adatom, a finer k-mesh than the energies' moved an energy of adsorption by up to 0.03 eV (1.6%), and more held layers by 0.07 eV (4.1%), where the percentages are of those energies' mean size.", "method": "Plane-wave PAW DFT in our DFT code. rev-vdW-DF2 made the structures and vibrations, from starts that learned potentials proposed, and r²SCAN+rVV10, optB88-vdW and RPBE are single points on those structures. optB88-vdW is close kin to rev-vdW-DF2, so their agreement shows little, and RPBE has no dispersion, so it binds large fragments too weakly. A star marks what is adsorbed. Each fragment is alone in its cell on a clean face, where a film that grows is crowded and rough. Energies are electronic, with no zero-point energy unless they say so. The slab is Ir48Si48, with its lowest 48 atoms held, in a cell of 1.57 nm² by 22.5 Å, with a dipole correction. Its k-mesh is 2×2 shifted for structures and 2×2 shifted for energies, which are extrapolated from a Gaussian smearing of 0.2 eV. Each energy had a search for lower electronic states. rev-vdW-DF2's also tested for a magnet, and the other methods have spin only where it found one. Wavenumbers are with the slab held still, so by the reduced mass the stretch of a bond to one of its atoms is too low, by up to about half where that atom is much the lighter. Reactants and products are each at their lowest found, and apart, from runs that aren't among those timed here. Atoms count as bonded within 1.22 times the sum of their covalent radii plus 0.1 Å, and hollows of different stacking aren't told apart.", "search": "The learned potential PET-MAD began 18 scans and 40 guesses with the bonds half made, and refined the lowest, which it also tried at 24 other places. Another learned potential climbed from 32 copies of the lowest tops. DFT tried 4 of the lowest paths, and a lower one may exist. Moves between sites and conformers are taken to be faster than the step. One calculator jumped between all these structures, which is the likely cause of any warning on its trajectory's energy.", "known_errors": ["Against 15 barriers of small molecules on Ru, Rh, Ir and NiAl, derived from measurements (three are those of functionals that match molecular beams, one of them RPBE), the mean absolute error was 0.41 eV (46% of the mean size) in rev-vdW-DF2, 0.50 (55%) in r²SCAN+rVV10, 0.35 (39%) in optB88-vdW and 0.16 (18%) in RPBE. On average rev-vdW-DF2 put the 7 from the gas 0.56 eV (77%) too low, the 5 splittings on the surface 0.29 eV (31%) too low and the 3 recombinations 0.28 eV (22%) too high. In rev-vdW-DF2, 29 differences between them of over 0.2 eV (0.87 on average) were 58% off, and 86% had the right sign. So rev-vdW-DF2 missed our pass mark (0.2 eV and 25%, with differences under 50% off and 85% right in sign). RPBE met it. Trends between faces are barely tested. No measured case had a halogen, a precursor or a large ligand, or was on Mo or a silicide.", "A random 162 steps were searched again on PET-MAD alone, about three times as hard and from another seed. In rev-vdW-DF2 its top was over 0.1 eV lower (about 14% of a typical barrier) in 24, and that much higher in 11. Only 10 of the lower ones were converged saddles that lead to the products, and those were at most 0.5 eV lower.", "As a test of the program alone, VASP made r²SCAN+rVV10 single points on the same structures for 1099 steps of smaller fragments without spin. Its barriers differed from our DFT code's by a mean 0.004 eV (0.6% of their mean size), and by at most 0.03."], "outcome": "The top is a saddle that was converged on DFT's forces, with a negative curvature along its mode. DFT relaxations from its two sides gave the structures before and after it. Those could stop at 0.05 eV/Å, so either may be a shelf and no true minimum.", "top_above_the_reactants_eV": {"rev-vdW-DF2": 1.43, "r²SCAN+rVV10": 1.43, "optB88-vdW": 1.49, "RPBE": 1.49, "range": "0.06 eV, 4% of their mean size (0.06 eV without RPBE)"}, "reaction_energy_eV": {"rev-vdW-DF2": 0.7, "r²SCAN+rVV10": 0.5, "optB88-vdW": 0.8, "RPBE": 0.65, "range": "0.30 eV, 45% of their mean size (0.30 eV without RPBE)", "signs": "agree"}, "rates": {"about": "By transition-state theory, at kT/h over the highest in free energy of the top and the two sides, with no tunnelling, diffusion or count of equivalent paths. Where two fragments meet, a constant is per site, and is to be multiplied by both coverages. The adsorbate's atoms vibrate harmonically on a rigid slab, with imaginary modes and those under 50 cm⁻¹ raised to that, which understates the entropy of what is loosely bound.", "°C": [200, 300, 400], "forward": {"rev-vdW-DF2_zero_point_change_to_the_top_eV": -0.13, "rev-vdW-DF2_prefactor_over_the_top_at_300_°C_per_s": "1.2e+13", "log10_rate_constant_per_s": {"rev-vdW-DF2": [-0.7, 1.7, 3.5], "r²SCAN+rVV10": [-0.8, 1.7, 3.4], "optB88-vdW": [-1.5, 1.1, 3.0], "RPBE": [-1.4, 1.2, 3.0], "range": [0.8, 0.6, 0.5], "range_without_RPBE": [0.8, 0.6, 0.5]}}, "backward": {"rev-vdW-DF2_zero_point_change_to_the_top_eV": -0.04, "rev-vdW-DF2_prefactor_over_the_top_at_300_°C_per_s": "7.3e+12", "log10_rate_constant_per_s": {"rev-vdW-DF2": [5.5, 6.8, 7.7], "r²SCAN+rVV10": [3.3, 5.0, 6.2], "optB88-vdW": [5.9, 7.1, 8.0], "RPBE": [4.3, 5.8, 6.9], "range": [2.6, 2.1, 1.8], "range_without_RPBE": [2.6, 2.1, 1.8]}}}, "in_rev-vdW-DF2": {"apart": {"CH*": "C to 2 Ir and 1 Si", "C*": "C to 2 Ir and 2 Si", "H*": "H to 1 Ir"}, "along_the_path": {"before": {"eV_against_the_top_on_the_structures_mesh": -1.45, "parting_C1–H2_Å": 1.09, "bonded": "C to 2 Ir and 1 Si"}, "top": {"eV_against_the_top_on_the_structures_mesh": 0.0, "parting_C1–H2_Å": 1.74, "bonded": "C to 2 Ir and 1 Si; H to 1 Ir"}, "after": {"eV_against_the_top_on_the_structures_mesh": -0.56, "parting_C1–H2_Å": 3.0, "bonded": "C to 2 Ir and 1 Si; H to 2 Ir"}}, "at_the_top": {"bonds_to_the_slab_Å": {"C1–Si(s)": [1.86], "C1–Ir(s)": [1.92, 2.03], "H2–Ir(s)": [1.67]}, "bader_charge_e": -0.93, "bader_charges_e": {"C1": -0.94, "H2": 0.0}, "work_function_eV": {"clean": 4.95, "with_it": 4.92}, "d_band_centre_of_the_bonded_atoms_when_clean_eV": -2.11, "largest_move_of_a_slab_atom_Å": 0.78, "wavenumbers_cm-1": "824i 346 456 523 685 1845", "structure_Å": "C1 0.00 0.00 0.53; H2 -0.23 1.65 1.03; Ir(s) -1.10 -0.83 -0.81; Ir(s) 0.39 1.69 -0.52; Si(s) 1.66 -0.84 0.49"}}, "notes_on_the_results": {"doubts": ["The top moves an atom of the slab by 0.78 Å, so it doesn't simply lie on the face as that was cut."]}, "run_times": ["a search for a fragment's poses with the learned potential PET-MAD (98 atoms): 190 s on 16 vCPUs (Intel Xeon).", "a search for a step's saddles with the learned potential PET-MAD (98 atoms): 649 s on 16 vCPUs (Intel Xeon).", "rev-vdW-DF2 search for a saddle and its ends in our DFT code, with the learned potential PET-MAD choosing the steps, 2 runs (98 atoms): 863 to 1,893 s each on 16 vCPUs (AMD EPYC, Intel Xeon).", "rev-vdW-DF2 relaxation of a slab in our DFT code (96 atoms): 55 s on 16 vCPUs (AMD EPYC).", "rev-vdW-DF2 single point on a slab in our DFT code, with a search for lower electronic states, 3 runs (96 to 98 atoms): 24 to 278 s each on 16 vCPUs (AMD EPYC).", "r²SCAN+rVV10 single point on a slab in our DFT code, with a search for lower electronic states, 2 runs (96 to 98 atoms): 116 to 126 s each on 16 vCPUs (AMD EPYC).", "optB88-vdW single point on a slab in our DFT code, with a search for lower electronic states, 2 runs (96 to 98 atoms): 24 to 41 s each on 16 vCPUs (AMD EPYC).", "RPBE single point on a slab in our DFT code, with a search for lower electronic states, 2 runs (96 to 98 atoms): 22 to 24 s each on 16 vCPUs (AMD EPYC).", "searches for saddles and their ends with a learned potential, and not DFT (98 atoms): 21 s on one shared H100.", "rev-vdW-DF2 force constants of an adsorbate by finite differences in our DFT code (98 atoms): 201 s on 16 vCPUs (AMD EPYC)."]}